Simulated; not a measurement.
{"property": "capture of carriers at a defect's level", "host": "wurtzite AlN", "formula": "AlN", "space_group": "P6_3mc", "defect": "Sb on a site of N", "symbol": "Sb_N", "level": "(+1/0)", "series": ["Capture at the levels of Sb_N in wurtzite AlN", "Capture at the (+1/0) level of Sb_N in wurtzite AlN, alone and with a neighbouring defect", "Capture at the (+1/0) level of defects on a site of N in wurtzite AlN", "Capture at the (+1/0) level of Sb on an anion's site, in several hosts"], "method": "Every value is calculated by DFT, and not measured, in our plane-wave PAW DFT code. Each is under its method's name: the screened hybrid HSE06; DD-r²SCAN, which is r²SCAN with a share of 1/ε∞ = 0.236 of unscreened exact exchange; the middle-range hybrid HISS; or plain r²SCAN, whose gap is too narrow. The cell has 160 sites, on r²SCAN's lattice, with one mean-value k-point and smooth cutoffs centred on 480 eV (HSE06 and HISS) and 510 eV (DD-r²SCAN and r²SCAN). Each charge's start came from a search of many sites, shapes and spins in r²SCAN and HSE06. HSE06 relaxed those starts. To find two states that a downhill path joins, one charge's structure is then given the other charge and relaxed. Each method relaxed both states at those spins, and followed each along the line through the minima, with closed shells kept unpolarised. Lower electronic states were searched for at both minima's structures, and not at the other points. The points take a looser SCF tolerance than the default, which moved a test's energy by under 0.2 meV. Where the carrier leaves its orbital on the defect, the difference of the two curves is extended as a straight line. Levels have Kumagai and Oba's correction (Phys. Rev. B 89, 195205), and count from that method's own band edges. The ions beyond the cell are added, as a second vibration that a point charge displaces, to the relaxation energies, Huang–Rhys factors, light, barriers and cross-sections. Cross-sections follow Alkauskas, Yan and Van de Walle (Phys. Rev. B 90, 075202), on each method's anharmonic curves. All take HSE06's electron–phonon coupling with the bands within 26 meV of the edge, uncorrected for the cell's charge, and a point charge's Sommerfeld factor at HSE06's harmonic mean mass. That analysis is by our own code. There is no spin–orbit coupling, dispersion term, vibrational entropy or narrowing of the gap by vibrations.", "lab_check": {"result": "This kind missed most of the marks that were set before it was compared with measurements. Only its levels passed. The figures are HSE06's, mostly for Si, Ge and GaN, and no gate oxide or silicon nitride was checked.", "levels": "Passed in HSE06 and DD-r²SCAN, and missed in the other two. 55 of 57 were found, and missed by 0.13 eV on average (10% of the gap), and by up to 0.67. DD-r²SCAN's missed by 0.13, HISS's by 0.18 and r²SCAN's by 0.28. Differences within a host missed by 0.14 eV, which is 90% of their mean size, though those over 0.2 eV had the right sign in 93% of pairs. The only three in oxides (Ga₂O₃ and ZnO) were all about 0.4 eV too shallow (34 to 71% of their depth). HSE06's gaps of GaN and AlN are 8% too narrow, and the other hybrids' 5 to 16% too wide. Oxides' gaps may be further off.", "relaxation_energies": "Missed. 20 were too large by 0.17 eV on average (53% of the measured mean), as an offset and not a factor, and the other hybrids' were larger still. In GaN about 0.07 eV of that comes from how the measured ones are defined. Changes within a host were good to 28%, and those over 0.1 eV had the right sign in 96% of pairs. Ten phonon energies were 37% too low, largely as they leave out the ions beyond the cell.", "light": "Missed. All 16 energies were too low, by 0.45 eV on average (17%; DD-r²SCAN's missed by 12% and HISS's by 11%) and by up to 1.3 in ZnO, though changes over 0.2 eV within a host all had the right sign. Ten widths in GaN were within 11% on average, but their order was unreliable.", "cross_sections": "Missed badly. 30 of 44 got a value. The 16 that release under three times their relaxation energy were off by a median factor of 10, and by up to 10⁵. The other 14 were off by a median factor of about 6,000, and by up to 10¹⁰ or more, nearly all too low, as were all 7 at attractive centres.", "barriers": "Missed. The cross-sections' own had a value for only 11, which missed by 0.02 eV on average, or as much as their size. Of the 16 classical barriers on the curves, 8 were under 0.1 eV, and the rest were 0.12 to 2.3 eV. So a high barrier or a small cross-section here doesn't show that the real capture is slow."}, "known_error": "A random sample, of 69 levels of 25 defects, was repeated in HSE06 in a cell about twice as large, at one k-point. In gaps over 2 eV the levels moved by 0.3% of the gap on average, the relaxation energies by 1.5% of their mean and the barriers by 5% of theirs. In narrower gaps those were 1.3%, 7% and 27%, the last mostly in a few cases. Cross-sections typically moved under twofold, but at worst by over 10⁵ (in Ge). By the later, fuller set of those repeats, about one in nine distances between the minima, and one in seven Huang–Rhys factors, moved by 10% or more. Searching 26 crossings in all coordinates changed their barriers by about 20% of their mean, and lowered 5 by over 0.1 eV. In a small cell, VASP's HSE06 repeated 172 sums of the two relaxation energies to 0.3% of their mean in the wider gaps, and to 0.5% in the narrower. In one more it ended in another electronic state, and was 55% higher. A barrier that rests on an extended curve is rough. Searching 47 defects again, with three times the random moves, found a state that was over 0.1 eV lower at 5 of their 154 stable charges (3%), all in oxides.", "definitions": "Q is the mass-weighted distance along the straight line from the higher charge's minimum (x = 0) to the lower's (x = 1). A charge's relaxation energy is its energy at the other's structure above its own minimum. Its phonon energy is from the cell's curvature along Q about that minimum, and its Huang–Rhys factor counts the phonons in its relaxation. A barrier on the curves is the least classical energy at which the two states meet, with the carrier at its band's edge. Tunnelling or a crossing off the line can make a real activation energy far lower, and a repulsive centre's field adds to it. Marcus's is (released − λ)²/4λ, for the mean relaxation energy λ, where the two are within twofold. A capture is inverted if it releases more than the final charge's relaxation energy. Light's energies are vertical ones, between the level and that band's edge. They're given where they lie in the gap and both charges keep the carrier on the defect, and don't show that it glows. A width is at half height, for a Gaussian. It takes one vibration along the line for all those in the cell, and so is narrower than they would give wherever soft and stiff ones both take part. A cross-section is for direct capture by many phonons alone, into one final structure, and is the coefficient over √(3kT/m), with the density-of-states mass. It leaves out capture through excited or hydrogen-like states, other vibrations, Auger capture and light, so a real one can be far larger. The carrier is taken to be in its band, though many oxides trap holes by themselves. A host's atom between the sites, with an empty site beside it, has sometimes just swung aside by about 1 Å, with its bonds whole. A small v is a vacancy.", "notes_with_values_in_HSE06_unless_they_name_another_method": ["Some of these results are doubtful; see the notes after them."], "band_gap_eV": {"HSE06": 5.59, "DD-r²SCAN": 6.65, "HISS": 6.62, "r²SCAN": 4.91}, "level_above_valence_band_eV": {"HSE06": 1.97, "DD-r²SCAN": 2.47, "HISS": 2.37, "r²SCAN": 1.51}, "distance_between_the_minima_u½Å": {"HSE06": 1.52, "DD-r²SCAN": 1.54, "HISS": 1.56, "r²SCAN": 1.51}, "longest_move_of_an_atom_Å": {"HSE06": 0.19, "DD-r²SCAN": 0.2, "HISS": 0.21, "r²SCAN": 0.19}, "part_of_each_relaxation_energy_from_ions_beyond_the_cell_eV": 0.2, "states": [{"charge": 1, "net_spin_μB": 1, "structure_in_HSE06": "One Sb lies on a 4-fold site of N, with 4 Al at 2.39 to 2.56 Å and 3 N at 3.07 to 3.08 Å. Of the host's other atoms, these have drawn together: N–Al from 3.08 to 2.12 Å.", "relaxation_energy_eV": {"HSE06": 0.71, "DD-r²SCAN": 0.76, "HISS": 0.8, "r²SCAN": 0.67}, "phonon_energy_meV": {"HSE06": 45, "DD-r²SCAN": 46, "HISS": 47, "r²SCAN": 44}, "Huang_Rhys_factor": {"HSE06": 13.0, "DD-r²SCAN": 14.0, "HISS": 14.0, "r²SCAN": 12.0}}, {"charge": 0, "net_spin_μB": 0, "structure_in_HSE06": "One Sb lies on a 4-fold site of N, with 4 Al at 2.36 to 2.40 Å.", "relaxation_energy_eV": {"HSE06": 0.77, "DD-r²SCAN": 0.81, "HISS": 0.84, "r²SCAN": 0.73}, "phonon_energy_meV": {"HSE06": 46, "DD-r²SCAN": 48, "HISS": 49, "r²SCAN": 46}, "Huang_Rhys_factor": {"HSE06": 14.0, "DD-r²SCAN": 15.0, "HISS": 15.0, "r²SCAN": 13.0}}], "electron_capture": {"reaction": "Sb_N(+1) + e⁻ → Sb_N(0)", "centre": "attractive", "energy_released_eV": {"HSE06": 3.62, "DD-r²SCAN": 4.18, "HISS": 4.24, "r²SCAN": 3.39}, "barrier_on_the_curves_eV": {"HSE06": "over 2.5", "DD-r²SCAN": "over 2.5", "HISS": "over 2.5", "r²SCAN": "over 2.5"}, "Marcus's_barrier_eV": {"HSE06": "over 2.5", "DD-r²SCAN": "over 2.5", "HISS": "over 2.5", "r²SCAN": "over 2.5"}, "emitted_light_eV": {"HSE06": 2.85, "DD-r²SCAN": 3.37, "HISS": 3.4, "r²SCAN": 2.66}, "its_width_at_0_K_eV": {"HSE06": 0.51, "DD-r²SCAN": 0.53, "HISS": 0.54, "r²SCAN": 0.5}, "absorbed_light_that_frees_the_carrier_eV": {"HSE06": 4.33, "DD-r²SCAN": 4.94, "HISS": 5.04, "r²SCAN": 4.06}, "doubts_on_the_cross_section": "In HSE06 the capture releases over three times its relaxation energy, where one vibration gives far too little, and other routes usually take over. An attractive centre often captures much faster through its hydrogen-like states.", "direct_multiphonon_cross_section_at_300_K_cm²": {"HSE06": "under 1e-24", "DD-r²SCAN": "under 1e-24", "HISS": "under 1e-24", "r²SCAN": "under 1e-24"}, "in_HSE06": {"coupling_eV_per_u½Å": 0.026, "coupling_taken_at": "Sb_N(+1)", "Sommerfeld_factor_at_300_K": 11.0}}, "hole_capture": {"reaction": "Sb_N(0) + h⁺ → Sb_N(+1)", "centre": "neutral", "energy_released_eV": {"HSE06": 1.97, "DD-r²SCAN": 2.47, "HISS": 2.37, "r²SCAN": 1.51}, "barrier_rests_on_an_extended_curve_in": "HSE06, DD-r²SCAN, HISS and r²SCAN", "Marcus's_barrier_eV": {"HSE06": 0.51, "DD-r²SCAN": 0.9, "HISS": 0.74, "r²SCAN": 0.24}, "emitted_light_eV": {"HSE06": 1.26, "DD-r²SCAN": 1.71, "HISS": 1.58, "r²SCAN": 0.85}, "absorbed_light_that_frees_the_carrier_eV": {"HSE06": 2.74, "DD-r²SCAN": 3.28, "HISS": 3.22, "r²SCAN": 2.25}, "direct_multiphonon_cross_section_at_300_K_cm²": {"HSE06": 9.1e-19, "DD-r²SCAN": 2.1e-21, "HISS": 1.9e-20, "r²SCAN": 9e-17}, "its_range_among_the_hybrids_in_decades": 2.6, "in_HSE06": {"coupling_eV_per_u½Å": 0.036, "coupling_taken_at": "Sb_N(+1)", "Sommerfeld_factor_at_300_K": 1.0, "coefficient_at_300_K_cm³_per_s": 8.4e-12, "cross_section_cm²": {"150 K": 5.5e-19, "450 K": 2.2e-18}, "its_activation_energy_near_300_K_eV": 0.04}}, "agreement_between_methods": {"the_level_lies": {"in the gap's lower half": "HSE06, DD-r²SCAN, HISS and r²SCAN"}, "the_lower_barrier_on_the_curves_is": {"the hole's": "HSE06, DD-r²SCAN, HISS and r²SCAN"}, "the_electron's_capture_is": {"inverted": "HSE06, DD-r²SCAN, HISS and r²SCAN"}, "the_hole's_capture_is": {"inverted": "HSE06, DD-r²SCAN, HISS and r²SCAN"}, "range_of_λ_among_the_hybrids_as_percent_of_its_mean": 10}, "atoms_in_HSE06": {"orbital_that_takes_the_carrier": "By Löwdin's projections at x = 0.5 and one k-point, which can make like atoms differ, it has 49% on Sb1 (mostly p), 7% on N1 (mostly p), 6% on N2 (mostly p), 6% on N3 (mostly p) and 6% on Al4 (mostly p), and 4% on the half of the atoms that is furthest from the defect.", "bonds_and_near_distances_that_change_most_Å_from_+1_to_0": ["N7–Al4 2.125 → 2.402", "Al4–Sb1 2.555 → 2.405", "Al8–Al4 2.612 → 2.729", "Al7–Al4 2.612 → 2.728", "Al6–Al4 2.615 → 2.730", "Al5–Sb1 3.214 → 3.127"], "columns": "atom | place at x = 0, in Å from the defect's middle | move to x = 1, in Å | moments at x = 0 and 1, in μB | Bader charges likewise", "nearest_atoms": ["Sb1 | 0.00 0.00 0.00 | 0.00 0.00 0.04 | 0.42 0.00 | -1.56 -2.14", "Al1 | -1.91 1.12 0.89 | 0.02 -0.02 0.03 | 0.02 0.00 | 2.42 2.41", "Al2 | 1.92 1.12 0.88 | -0.03 -0.02 0.04 | 0.02 0.00 | 2.42 2.41", "Al3 | 0.00 -2.23 0.88 | 0.00 0.03 0.04 | 0.02 0.00 | 2.42 2.41", "Al4 | 0.01 0.00 -2.56 | -0.01 0.00 0.19 | 0.08 0.00 | 2.45 2.44", "N1 | -1.61 0.94 -2.44 | -0.02 0.01 -0.05 | 0.07 0.00 | -2.45 -2.49", "N2 | 0.01 -1.87 -2.44 | 0.00 -0.02 -0.04 | 0.07 0.00 | -2.45 -2.49", "N3 | 1.62 0.94 -2.45 | 0.01 0.01 -0.04 | 0.06 0.00 | -2.45 -2.49", "Al5 | 0.00 0.01 3.21 | 0.00 0.00 -0.04 | 0.02 0.00 | 2.48 2.48", "N4 | -3.22 0.02 0.16 | 0.01 0.01 0.00 | 0.00 0.00 | -2.49 -2.49", "N5 | 3.23 0.02 0.16 | -0.01 0.01 0.00 | 0.00 0.00 | -2.49 -2.49", "N6 | 0.00 -1.85 2.71 | 0.00 -0.03 0.05 | 0.04 0.00 | -2.47 -2.49", "N7 | 0.01 0.01 -4.68 | 0.00 0.00 -0.08 | 0.00 0.00 | -2.52 -2.50", "Al6 | -1.65 0.96 -4.33 | 0.03 -0.02 -0.01 | 0.01 0.00 | 2.48 2.48", "Al7 | 0.01 -1.91 -4.33 | 0.00 0.04 -0.01 | 0.01 0.00 | 2.48 2.48", "Al8 | 1.66 0.97 -4.33 | -0.03 -0.02 -0.01 | 0.01 0.00 | 2.48 2.48"]}, "curves_in_HSE06": {"columns": "x | Q in u½Å | the cell's energy in eV above its own minimum, of Sb_N(+1) | of Sb_N(0). Brackets mark a point that the curve leaves out, as one charge's electrons are changing their state there or before it, and a dash one that wasn't obtained.", "points": ["-1.82 | -2.77 | 2.671 | 5.113", "-1.42 | -2.17 | 1.453 | 3.527", "-0.99 | -1.51 | 0.635 | 2.275", "-0.51 | -0.77 | 0.153 | 1.277", "0.00 | 0.00 | 0.000 | 0.566", "0.25 | 0.38 | 0.035 | 0.322", "0.50 | 0.76 | 0.136 | 0.145", "0.75 | 1.14 | 0.304 | 0.037", "1.00 | 1.52 | (0.513) | 0.000", "1.49 | 2.27 | (0.959) | 0.150", "1.97 | 3.01 | (1.707) | 0.616", "2.45 | 3.73 | (2.771) | 1.417", "2.92 | 4.45 | (4.224) | 2.617"]}, "host_crystal": {"primitive_cell_Å": ["3.1071 0.0000 0.0000", "-1.5536 2.6908 0.0000", "0.0000 0.0000 4.9789"], "supercell_matrix": [[-4, 0, 0], [1, -2, 2], [2, 5, 0]], "nearest_image_Å": 12.4, "means_over_directions_in_r²SCAN": {"optical_permittivity": 4.24, "static_permittivity": 8.23, "mean_longitudinal_optical_phonon_meV": 113}, "masses_of_one_band_and_valley_in_HSE06": {"electron": {"density_of_states": 0.3, "harmonic_mean": 0.3}, "hole": {"density_of_states": 1.6, "harmonic_mean": 0.64}}}, "notes_on_the_results": {"notes_with_values_in_HSE06_unless_they_name_another_method": ["In HSE06, DD-r²SCAN, HISS and r²SCAN the carrier changes its orbital on the defect between the minima. The curves keep to one orbital, so barriers beyond that change are less sure."]}, "run_times": ["HSE06 relaxation and search for lower electronic states in our DFT code, 3 runs (160 atoms): 17 to 23 s each on one H100.", "HSE06 in our DFT code: both charges' relaxations, the points of both curves, and the searches for lower electronic states (160 atoms): 174 s on one H100.", "HSE06 relaxation of the perfect supercell, and band edges in the primitive cell, in our DFT code (160 atoms): 16 s on one H200.", "HSE06 electron–phonon couplings with the band edges in our DFT code (160 atoms): 79 s on one H100.", "DD-r²SCAN in our DFT code: both charges' relaxations, the points of both curves, and the searches for lower electronic states (160 atoms): 211 s on one H100.", "DD-r²SCAN relaxation of the perfect supercell, and band edges in the primitive cell, in our DFT code (160 atoms): 17 s on one H200.", "HISS in our DFT code: both charges' relaxations, the points of both curves, and the searches for lower electronic states (160 atoms): 185 s on one H100.", "HISS relaxation of the perfect supercell, and band edges in the primitive cell, in our DFT code (160 atoms): 34 s on one H200.", "r²SCAN in our DFT code: both charges' relaxations, the points of both curves, and the searches for lower electronic states (160 atoms): 492 s on 32 vCPUs (AMD EPYC 9755).", "r²SCAN relaxation of the perfect supercell, and band edges in the primitive cell, in our DFT code (160 atoms): 12 s on one H200."]}